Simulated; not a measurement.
{"formula": "Mg14MnAl", "space_group": "P-6m2", "property": "relaxed structure and formation energy", "method": {"name": "r²SCAN", "program": "dft", "known_error": "On magnetic metals in our tests, it missed measured formation enthalpies by 0.08 eV per atom and volumes by 2% on average. Its competing phases and elements may have used any of our builds. Put on one zero, their energies agreed within 0.13 meV per atom in nine of ten, but about one magnetic run in fifty ended in another state."}, "notes": ["A learned potential took the relaxation's first steps, and DFT finished it. No distortion of lower symmetry was looked for, except any that an order of spins or orbitals brings, so the crystal may be unstable against one.", "The hull is built from a list of measured and predicted phases of these elements, in the same method. Most of those were relaxed by a learned potential and then loosely by DFT, which in a few left the potential's cell as it was.", "In our tests the cohesive energies of 22 transition metals missed by 0.4 eV per atom on average, and a compound carries its elements' errors in proportion.", "The states at the Fermi level are averaged over about 0.1 eV.", "A label such as Mg1 counts that element's sites, in the structure's order.", "The formation energy is relative to hcp Mg, antiferromagnetic δ-Mn (lower in r²SCAN than its usual form) and fcc Al.", "The relaxed crystal is itself among the listed phases, one from the Materials Project.", "r²SCAN can give a metal moments that are too large, or that the real one lacks, and can choose the wrong order."], "structure": {"cell": {"a": 6.273, "c": 10.085}, "sites": [["Mg", "2g", 0, 0, 0.2492], ["Mg", "3j", 0.8327, 0.1673, 0], ["Mg", "3k", 0.834, 0.166, 0.5], ["Mg", "6n", 0.4964, 0.5036, 0.2493], ["Mn", "1c", "1/3", "2/3", 0], ["Al", "1d", "1/3", "2/3", 0.5]], "relaxed_in": "r²SCAN", "before_relaxation": {"source": "a calculated one from the Alexandria database", "space_group": "P-6m2", "cell": {"a": 6.292, "c": 10.082}, "sites": [["Mg", "2g", 0, 0, 0.2489], ["Mg", "3j", 0.8328, 0.1672, 0], ["Mg", "3k", 0.8336, 0.1664, 0.5], ["Mg", "6n", 0.4955, 0.5045, 0.2459], ["Mn", "1c", "1/3", "2/3", 0], ["Al", "1d", "1/3", "2/3", 0.5]]}}, "values": {"formation_energy_eV_per_atom": 0.027, "energy_above_hull_meV_per_atom": 68, "cohesive_energy_eV_per_atom": 1.9, "band_gap_eV": 0.0, "states_at_fermi_level_per_eV_per_atom": 0.36, "unenhanced_sommerfeld_coefficient_mJ_per_K2_per_mol_of_atoms": 0.86, "density_g_per_cm3": 2.04, "volume_Å3_per_atom": 21.48, "magnetic_order": "ferromagnetic", "kind_of_order_is_decided_in_this_method": true, "net_moment_μB_per_formula_unit": 3.95, "dimensions_of_bonding": 3, "is_polar": false, "nearest_neighbours_Å": {"Mg–Mg": 3.07, "Mg–Mn": 3.08, "Mg–Al": 3.09}, "neighbours": {"Mg1": "12 Mg (3 at 3.10, 3 at 3.11 and 6 at 3.14 Å) [anticuboctahedron]", "Mg2": "10 Mg at 3.10 to 3.15 Å and 2 Mn at 3.14 Å [anticuboctahedron]", "Mg3": "10 Mg (2 at 3.11, 6 at 3.12 and 2 at 3.15 Å) and 2 Al at 3.14 Å [anticuboctahedron]", "Mg4": "10 Mg at 3.07 to 3.20 Å, 1 Mn at 3.08 Å and 1 Al at 3.09 Å [anticuboctahedron]", "Mn": "12 Mg (6 at 3.08 and 6 at 3.14 Å) [anticuboctahedron]", "Al": "12 Mg (6 at 3.09 and 6 at 3.14 Å) [anticuboctahedron]"}, "lowest_mixture_of_other_formulas": [{"formula": "Mg", "share_of_atoms": 0.875}, {"formula": "MnAl", "space_group": "P4/mmm", "share_of_atoms": 0.125, "formation_energy_eV_per_atom": -0.324, "structure_is_from": "the Materials Project"}], "energy_above_that_mixture_meV_per_atom": 68}, "notes_on_the_results": {"notes": ["Another structure of this formula, one from the Materials Project in space group Amm2, lies 3 meV per atom below the crystal, which counts as a tie, and has nearly the same volume."]}, "run_times": {"relaxation_and_ground_state": ["The learned potential PET-OMat, first guess at the structure, which DFT may not use (16 atoms): 7 s on 4 vCPUs (Intel Xeon).", "r²SCAN single point, 2 runs (16 atoms, spin-polarised): 29 s (48 k-points) and 34 s (144 k-points, light settings) on 4 vCPUs (Intel Xeon).", "r²SCAN single point, 5 runs (spin-polarised, light settings): from 9 s (32 atoms, 72 k-points) to 1.9 min (64 atoms, 48 k-points) on 16 vCPUs, summing to 3.8 min.", "r²SCAN relaxation, 4 runs (spin-polarised): from 23 s (16 atoms, 847 k-points, 4 steps) to 1.9 min (32 atoms, 484 k-points, 4 steps) on 16 vCPUs, summing to 4.3 min.", "r²SCAN relaxation (32 atoms, 484 k-points, spin-polarised, 4 steps): 12 min on 32 vCPUs (Intel Xeon).", "r²SCAN single point (32 atoms, 484 k-points, spin-polarised): 21 min on 16 vCPUs (Intel Xeon).", "r²SCAN single point with band energies (16 atoms, 968 k-points, bands at 88 k-points, spin-polarised): 31 s on 16 vCPUs (AMD EPYC).", "Together these used 15 vCPU-hours."]}}